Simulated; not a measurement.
{"formula": "Tl2YScS4", "space_group": "P2/m", "property": "orbital make-up of the electronic states", "method": {"name": "r²SCAN+rVV10, with Löwdin's projections of the states", "program": "our DFT code", "known_error": "In our tests on 61 crystals, our DFT code and VASP agreed within 0.05 eV on a centre and 1 point on a share nine times in ten, but another choice of orbitals often changes a share by 10 to 60% of itself, and typically moves a centre by 0.1 eV, or by 0.3 for an early metal's d and 0.7 for a metal's p."}, "notes": ["Our DFT code projects the states on free atoms' orbitals, made orthogonal by Löwdin's method, and our own script averages over energy, so counts and shares are approximate.", "A shell's centre is the mean energy of the middle 80% of its filled states, over all its element's atoms, and its marks are the means around their 10% and 90% points. Its count includes its share of the bonds, so a formally empty shell has one too.", "Energies are from the valence-band top, and states are counted down to −17 eV. A shell may have gaps between its marks, so its centre is a mean and needn't be a level. Weight in a distant band can pull a mark far out, and the centre too.", "The shares of the highest filled and the lowest empty state are means over any states that are degenerate with them. Those within 0.3 eV can differ, since a flatter band nearby can outweigh that state.", "The rest of the states lies in shells that aren't named, such as most elements' outer s, or in no orbital, as between the atoms. Most metals' empty p shells aren't projected on, so their neighbours' counts and shares take in part of that weight.", "The d shells of Y and Sc are wide enough to take in part of the neighbours' states, so their weight in the filled states can be too high.", "These states are calculated without spin–orbit coupling, which would split Tl 6p.", "The remaining notes are on the crystal's structure and ground state.", "Without spin–orbit coupling, a narrow gap in r²SCAN+rVV10 of a compound of Sb, Te, Hg or Tl can be too wide as well as too narrow.", "With spin–orbit coupling a gap in r²SCAN+rVV10 is usually too narrow, so it needn't be nearer the real one than the gap without."], "values": {"filled_shells": {"Tl 6s": {"electrons_per_atom": 1.9, "centre_eV": -4.81, "lower_mark_eV": -6.6, "upper_mark_eV": -1.5}, "Tl 6p": {"electrons_per_atom": 0.9, "centre_eV": null, "lower_mark_eV": null, "upper_mark_eV": -2.4}, "Y 4d": {"electrons_per_atom": 1.8, "centre_eV": null, "lower_mark_eV": null, "upper_mark_eV": -1.8}, "Sc 3d": {"electrons_per_atom": 1.6, "centre_eV": null, "lower_mark_eV": null, "upper_mark_eV": -1.8}, "S 3p": {"electrons_per_atom": 4.7, "centre_eV": -2.79, "lower_mark_eV": -4.5, "upper_mark_eV": -1.5}}, "shares_within_0.3_eV_of_the_valence_band_top_percent": {"S 3p": 77, "Tl 6s": 19, "Sc 3d": 1, "Y 4d": 1, "Tl 6p": 1, "the rest": 2}, "shares_within_0.3_eV_of_the_conduction_band_bottom_percent": {"Tl 6p": 48, "Sc 3d": 20, "S 3p": 12, "Y 4d": 7, "Tl 6s": 1, "the rest": 11}, "shares_of_the_highest_filled_state_percent": {"S 3p": 78, "Tl 6s": 20, "the rest": 2}, "shares_of_the_lowest_empty_state_percent": {"Tl 6p": 70, "S 3p": 18, "the rest": 12}}, "structure": {"cell": {"a": 6.728, "b": 3.885, "c": 7.773, "beta": 106.73}, "sites": [["Tl", "1a", 0, 0, 0], ["Tl", "1e", 0.5, 0.5, 0], ["Y", "1f", 0, 0.5, 0.5], ["Sc", "1g", 0.5, 0, 0.5], ["S", "2m", 0.2446, 0, 0.6976], ["S", "2n", 0.2806, 0.5, 0.3074]], "relaxed_in": "r²SCAN+rVV10", "starting_structure": "a calculated one from the Alexandria database"}, "ground_state": {"method": "r²SCAN+rVV10", "program": "our DFT code", "energy_above_hull_meV_per_atom": 13, "magnetic_order": "none"}, "notes_on_the_results": {"notes": ["Part of Tl 6p lies far down, among the s bands, which pull its lower mark down to −12.7 eV, and can pull its centre too, which comes out at −5.48 eV, so neither is given as a value.", "Part of Y 4d lies far down, among the s bands, which pull its lower mark down to −12.6 eV, and can pull its centre too, which comes out at −4.19 eV, so neither is given as a value.", "Part of Sc 3d lies far down, among the s bands, which pull its lower mark down to −9.5 eV, and can pull its centre too, which comes out at −3.19 eV, so neither is given as a value."]}, "run_times": {"this_property": ["Our DFT code, r²SCAN+rVV10 single point with density of states (8 atoms, 112 k-points, 1,008-point k-mesh for the density of states): 27 s on 16 vCPUs (Intel Xeon)."]}}